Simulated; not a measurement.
{"formula": "V2MoSe2S4", "space_group": "P3m1", "property": "magnetic moments under pressure", "method": {"name": "r²SCAN+rVV10, from cells of slightly less and more volume with the shape and atoms relaxed, at 0 K", "program": "dft", "known_error": "In our tests of r²SCAN on three strongly magnetic metals, the net moment's fall with pressure was within 12% of the measured one in two of them, but three times too small in YFe₂, and in 29 crystals whose d ln m/d ln V was 1 or more, another meta-GGA found no magnetic order in half, and typically differed by a factor of two in the rest."}, "notes": ["Its molecules, chains or layers are only weakly bound to one another, so the modulus, and any slope per GPa, is rough.", "The remaining notes are on the crystal's structure and ground state.", "r²SCAN+rVV10 can give a metal moments that are too large, or that the real one lacks, and can choose the wrong order."], "caution": "Some of these results are doubtful; see the notes after them.", "structure": {"cell": {"a": 3.221, "c": 19.275}, "sites": [["V", "1a", 0, 0, 0], ["V", "1b", "1/3", "2/3", 0.3143], ["Mo", "1a", 0, 0, 0.6426], ["Se", "1b", "1/3", "2/3", 0.555], ["Se", "1b", "1/3", "2/3", 0.7301], ["S", "1a", 0, 0, 0.2381], ["S", "1a", 0, 0, 0.3906], ["S", "1b", "1/3", "2/3", 0.0763], ["S", "1b", "1/3", "2/3", 0.9237]], "relaxed_in": "r²SCAN+rVV10", "starting_structure": "a calculated one from the Alexandria database"}, "values": {"log_moment_slope_with_log_volume": 0.48, "hydrostatic_bulk_modulus_GPa": 32.9}, "ground_state": {"method": "r²SCAN+rVV10", "program": "dft", "energy_above_hull_meV_per_atom": 56, "magnetic_order": "ferrimagnetic", "kind_of_order_is_decided_in_this_method": false}, "notes_on_the_results": {"notes": ["With 2% less and more volume (steps of 0.02 in ln V), and the shape and atoms relaxed, in the same magnetic order, the pressure changes by +0.75 and −0.57 GPa, which is a bulk modulus of 32.9 GPa. Each 1% of volume changes a by 0.12% and c by 0.76%.", "The integral of the spin density's size, which is 0.31 μB per atom, changes by −0.98% when squeezed and by +0.95% when stretched, so d ln m/d ln V is 0.48.", "Its elastic constants didn't settle whether the structure is mechanically stable, and these results are for it with its symmetry kept.", "The remaining notes are on the crystal's structure and ground state.", "The magnetic order is undecided, since the lowest states are too close to rank with confidence. Its opposed V moments are equal, as in an antiferromagnet, and it counts as ferrimagnetic only because no symmetry relates their sites.", "The ground state's bands, in r²SCAN+rVV10, touch or overlap only slightly, and that functional can close a real gap."]}, "run_times": {"this_property": ["r²SCAN+rVV10 relaxation in a fixed cell, 5 runs (9 atoms, 576 k-points, spin-polarised): from 23 s (1 step) to 45 s (4 steps) on 16 vCPUs (AMD EPYC), summing to 3.1 min."]}}